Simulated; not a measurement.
{"formula": "InGaAs2", "space_group": "P-4m2", "property": "point defect", "of": {"defect": "Si on Ga's site"}, "method": {"name": "HSE06 supercell at one k-point, with the atoms held where r²SCAN+rVV10 left them after a search in PBEsol, and corrected for its size", "program": "VASP 6.6.1, with our DFT code for the band gap and the permittivities, and pydefect 0.10.1 for the correction", "known_error": "Twenty donors' levels were 0.13 eV from measured ones on average, but the eight deeper than 0.1 eV were 0.3 off and the worst 1.2."}, "notes": ["A shallow level's depth isn't the hybrid's own, since the model takes its mass and permittivity from the study in r²SCAN."], "caution": "Some of these results are doubtful; see the notes after them.", "structure": {"cell": {"a": 4.136, "c": 5.898}, "sites": [["In", "1a", 0, 0, 0], ["Ga", "1c", 0.5, 0.5, 0.5], ["As", "2g", 0, 0.5, 0.2702]], "relaxed_in": "r²SCAN+rVV10", "starting_structure": "a calculated one from the Materials Project"}, "values": {"host_band_gap_eV": 0.7, "stable_charges": [1, 0], "transition_levels": [{"charges": "+1/0", "above_valence_band_eV": 0.7, "below_conduction_band_eV": 0.0, "kind": "shallow donor"}]}, "ground_state": {"method": "r²SCAN+rVV10", "program": "our DFT code", "energy_above_hull_meV_per_atom": 23, "magnetic_order": "none"}, "notes_on_the_results": {"notes": ["Charges from +1 to −1 were calculated, in a supercell of 48 atoms whose images lie 11.0 Å apart. There, at one mean-value k-point, away from Γ, VASP relaxed nine defect structures with PBEsol, and then, with r²SCAN+rVV10, the best at each charge that the defect held. A relaxation stops, often at its first step in the second functional, once it is predicted to gain under 4 meV more in the first or 8 meV in the second, and that gain is counted. One that runs out of steps may have up to 50 meV left. The size correction (after Kumagai and Oba) uses a static permittivity of 14.7 to 15.3 by axis. Across a direct gap of only 0.37 eV that permittivity may be too large, and so the correction too small.", "VASP then ran HSE06 on two of the defect's structures and on the perfect cell, with the atoms held. Those are the states that were stable in r²SCAN or might become so, and the hybrid hasn't tested any other charge. The valence-band top is the perfect cell's highest level, moved by r²SCAN's step from its k-point to the true top, and the gap of 0.7 eV is HSE06's by our DFT code.", "As the Fermi level rises through the gap, the defect's charge goes from +1 to 0. (+1/0) is shallow: no deeper state of its electron was found, and a hydrogen-like model with a calculated band mass of 0.058 free-electron masses binds it by under 0.01 eV. No negative state was found to be stable in the gap.", "Counting from the valence-band top, the study from r²SCAN+rVV10's energies, in the same gap, has (+1/0) shallow, under 0.01 eV from the conduction-band bottom by a hydrogen-like model.", "At a charge of +1, it has 4 As at 2.40 Å, where Ga had 4 As at 2.47 Å.", "With so narrow a gap in r²SCAN the bands are far from parabolic, so the band mass is rough, and so is a shallow level's depth. Only the nearest neighbours are listed, so longer bonds may be left out.", "The remaining notes are on the crystal's structure and ground state.", "Another structure of this formula, one from Alexandria in space group I-42d, lies 15 meV per atom below the crystal.", "In r²SCAN+rVV10, a gap as narrow as this crystal's is often half the real one, or less."]}, "run_times": {"this_property": ["Our DFT code, r²SCAN single point, 2 runs (4 atoms): 5 s (96 k-points) and 10 s (392 k-points) on 4 vCPUs (AMD EPYC).", "Our DFT code, r²SCAN single point with band energies, 4 runs (4 atoms): from 6 s (216 k-points, bands at 3 k-points) to 14 s (216 k-points, bands at 138 k-points) on 4 vCPUs (AMD EPYC), summing to 34 s.", "Our DFT code, HSE06 single point with band energies (4 atoms, 245 k-points, bands at 1 k-point): 33 s on 16 vCPUs (AMD EPYC).", "Our DFT code, r²SCAN DFPT Γ-point phonons, permittivity and Born charges with their ground state (4 atoms, 392 k-points, further k-points of its own for the field's response): 38 s on 16 vCPUs (AMD EPYC).", "pydefect, finite-size charge corrections, 9 runs: 2 to 3 s each on 4 vCPUs, summing to 20 s.", "Its runs, timed or not, include those on the perfect crystal, and the semilocal search for the defect's structures."]}}